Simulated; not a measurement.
{"formula": "RuSeS", "space_group": "P2_13", "property": "Bader charges", "method": {"name": "r²SCAN, with Bader's analysis of the density", "program": "our DFT code", "known_error": "In our tests on over 100 crystals, our DFT code's and VASP's mean charges of an element differed by 0.01 e in the median, and by about 0.3 e at most, in perchlorates, where our DFT code's match a calculation with all the electrons."}, "notes": ["A Bader charge is not an oxidation state: in a salt it's usually smaller, and in an alloy it also counts how the atoms share the space.", "Our own script averages the atoms' charges, and gives any maximum of the density on a bond between two like atoms of a non-metal or metalloid to those atoms."], "values": {"mean_charges_e": {"Ru": 0.54, "Se": -0.09, "S": -0.44}, "mean_basin_volumes_Å3": {"Ru": 14.5, "Se": 17.9, "S": 16.5}}, "structure": {"cell": {"a": 5.804}, "sites": [["Ru", "4a", 0.008, 0.008, 0.008], ["Se", "4a", 0.3821, 0.3821, 0.3821], ["S", "4a", 0.6151, 0.6151, 0.6151]], "relaxed_in": "r²SCAN", "starting_structure": "a calculated one from the Materials Project"}, "ground_state": {"method": "r²SCAN", "program": "our DFT code", "energy_above_hull_meV_per_atom": 18, "magnetic_order": "none"}, "notes_on_the_results": {"notes": ["The remaining notes are on the crystal's structure and ground state.", "At its size, the gap in r²SCAN is typically 20 to 40% too narrow, by our tests, and can be under half the real one."]}, "run_times": {"this_property": ["Our DFT code, r²SCAN single point with Bader charges (12 atoms, 250 k-points): 26 s on 4 vCPUs (AMD EPYC)."]}}